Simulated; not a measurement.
{"formula": "YSc3As4", "space_group": "Cmmm", "property": "electric field gradients and quadrupole couplings", "method": {"name": "r²SCAN", "program": "dft", "known_error": "In our tests on 74 crystals, 83 quadrupole couplings of various elements lay typically 10% from the measured ones, and within 25% four times in five, though small ones can be far off."}, "notes": ["The gradients are for atoms at rest. Vzz is the tensor's principal value of largest size. A coupling is the size of eQVzz/h, for the isotope's tabulated quadrupole moment Q (Stone, IAEA, INDC(NDS)-0833, 2021). A site's number counts its element's sites in the structure's order."], "caution": "Some of these results are doubtful; see the notes after them.", "values": {"sites": {"Y": {"Vzz_1e21_V_per_m2": -0.24, "asymmetry": 0.72}, "Sc1": {"Vzz_1e21_V_per_m2": 0.09, "asymmetry": 0.44, "isotope": "45Sc", "quadrupole_coupling_size_MHz": 0.482, "highest_NQR_line_MHz": 0.101}, "Sc2": {"Vzz_1e21_V_per_m2": -0.11, "asymmetry": 0.23, "isotope": "45Sc", "quadrupole_coupling_size_MHz": 0.612, "highest_NQR_line_MHz": 0.13}, "As1": {"Vzz_1e21_V_per_m2": 2.64, "asymmetry": 0.09, "Vzz_axis": "along b (towards a neighbouring Sc)", "isotope": "75As", "quadrupole_coupling_size_MHz": 19.8, "highest_NQR_line_MHz": 9.93}, "As2": {"Vzz_1e21_V_per_m2": -2.61, "asymmetry": 0.03, "Vzz_axis": "along b (along its bonds to Sc and Y)", "isotope": "75As", "quadrupole_coupling_size_MHz": 19.6, "highest_NQR_line_MHz": 9.8}}}, "structure": {"cell": {"a": 7.869, "b": 11.137, "c": 3.94}, "sites": [["Y", "2a", 0, 0, 0], ["Sc", "2b", 0.5, 0, 0], ["Sc", "4f", 0.25, 0.25, 0.5], ["As", "4h", 0.2604, 0, 0.5], ["As", "4i", 0, 0.2552, 0]], "relaxed_in": "r²SCAN", "starting_structure": "a calculated one from the Alexandria database"}, "ground_state": {"method": "r²SCAN", "program": "dft", "energy_above_hull_meV_per_atom": 21, "magnetic_order": "none"}, "notes_on_the_results": {"notes": ["By Löwdin's projections, As1's p orbital along the axis of Vzz holds 1.37 electrons, and the two across it 1.38 each on average; As2's p orbital along the axis of Vzz holds 1.39 electrons, and the two across it 1.38 each on average. These counts move charge from anions to cations, so they compare only between sites with like neighbours, and to about 0.03 electron. In our tests an imbalance of under 0.2 electron followed the gradient poorly.", "At Y, Sc1 and Sc2, a coarser mesh of k-points may change the gradient by up to a quarter, or by 0.04 × 10²¹ V/m² where it is small."]}, "run_times": {"this_property": ["r²SCAN single point with electric field gradients, 2 runs (8 atoms): 11 s (1,024 k-points) and 15 s (2,448 k-points) on 16 vCPUs (AMD EPYC).", "r²SCAN single point (8 atoms, 540 k-points): 28 s on 4 vCPUs (AMD EPYC).", "Together these used 8.8 vCPU-minutes."]}}